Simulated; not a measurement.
{"formula": "PbBi6O4(PO4)4", "space_group": "P-1", "property": "spin–orbit splittings at the band edges", "method": {"name": "r²SCAN with spin–orbit coupling", "program": "dft", "known_error": "In our tests on 11 semiconductors with no atom heavier than tellurium, r²SCAN's split-off energies were typically 5% under the measured ones (in Carrier and Wei, arXiv:cond-mat/0403409), while its gaps are usually too narrow, and its spin splittings have had only one test against measurement (Sakano et al., arXiv:1205.3005)."}, "notes": ["The bands, and so the gap, were made self-consistent with spin–orbit coupling, with no atom moved.", "The crystal has an inversion, which with time reversal keeps every level twofold, so no band's spins are split.", "Coordinates of k are in the reciprocal axes of the conventional cell.", "The remaining notes are on the crystal's structure and ground state.", "With spin–orbit coupling a gap in r²SCAN is usually too narrow, so it needn't be nearer the real one than the gap without."], "structure": {"cell": {"a": 6.999, "b": 7.636, "c": 9.217, "alpha": 107.31, "beta": 93.13, "gamma": 112}, "sites": [["Pb", "1a", 0, 0, 0], ["Bi", "2i", 0.1952, 0.6944, 0.6726], ["Bi", "2i", 0.3307, 0.124, 0.5088], ["Bi", "2i", 0.4378, 0.7904, 0.085], ["P", "2i", 0.0473, 0.2691, 0.7566], ["P", "2i", 0.3478, 0.4016, 0.259], ["O", "2i", 0.0458, 0.7874, 0.4157], ["O", "2i", 0.1258, 0.827, 0.1593], ["O", "2i", 0.1319, 0.2673, 0.2812], ["O", "2i", 0.1484, 0.5002, 0.8328], ["O", "2i", 0.2113, 0.178, 0.7589], ["O", "2i", 0.3266, 0.9043, 0.9], ["O", "2i", 0.3564, 0.332, 0.0857], ["O", "2i", 0.3778, 0.6232, 0.3164], ["O", "2i", 0.4437, 0.9697, 0.6339], ["O", "2i", 0.4805, 0.6219, 0.6455]], "relaxed_in": "r²SCAN", "starting_structure": "a measured one from the Crystallography Open Database"}, "values": {"r²SCAN_gap_without_the_coupling_eV": 3.94, "r²SCAN_gap_with_the_coupling_eV": 3.4, "valence_top_at": "zone-boundary point k = (0.5, 0, −0.5)", "conduction_bottom_at": "zone-boundary point k = (0.5, −0.5, 0)", "valence_spin_splitting_meV": 0, "valence_spin_splitting_coefficient_α_eV_Å": 0, "conduction_spin_splitting_meV": 0, "conduction_spin_splitting_coefficient_α_eV_Å": 0}, "ground_state": {"method": "r²SCAN", "program": "dft", "energy_above_hull_meV_per_atom": 0, "magnetic_order": "none"}, "notes_on_the_results": {"notes": ["Without the coupling, neither edge is a threefold level that lies clear of the other bands, so no split-off energy is given.", "The remaining notes are on the crystal's structure and ground state.", "Without spin–orbit coupling, a wide gap in r²SCAN of an oxide of Bi is typically within about 10% of the measured edge of absorption."]}, "run_times": {"this_property": ["r²SCAN+SOC single point with band energies (31 atoms, 24 k-points, with a search for the band edges over many further k-points): 38 s on 16 vCPUs (AMD EPYC)."]}}